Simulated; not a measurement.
{"defect": "a dangling bond on Ge, backed by three Ge", "passivant": "F", "place": "0.0 Å into the Ge from interface 2, Ge(001) under GeO₂", "stack": "GeO₂ on Ge(001) (model 2)", "series": ["one dangling bond's passivants (at H103, a dangling bond on Ge, backed by three Ge) in a stack of GeO₂ on Ge(001) (model 2), by the passivant", "F on the dangling bonds in a stack of GeO₂ on Ge(001) (model 2)"], "model": "The clean cell has 192 atoms and is 11.4 × 11.4 Å in the plane. It repeats 18 Å of Ge and 10 Å of amorphous GeO₂, with no vacuum. In the plane the Ge has r²SCAN's lattice constant (a = 5.677 Å). The film is one small, fully bonded network of about 3.7 g/cm³, which stands in for the glass. The channel's atoms with one, two and three bonds to O number 3, 6 and 1 at interface 1, and 3, 3 and 4 at interface 2. The cell is one of 48 networks that were annealed by switching bonds under a model of springs, with four H atoms on chosen sorts of site. The learned potential PET-MAD relaxed the lowest, and r²SCAN chose among eight for a low energy, a clean gap, a small field in the channel and a usual density. The cell was aged until 47 anneals and pushes with PET-MAD proposed nothing that r²SCAN put 0.01 eV lower. r²SCAN then relaxed its atoms and its period. A real interface has many local structures, and this is only one.", "method": "Plane-wave PAW DFT in our DFT code, with waves that fade out about a cutoff of 510 eV and end at 561, the one k-point (¼, ¼, ¼) and 0.01 eV of Gaussian smearing. The meta-GGA r²SCAN and the screened hybrid HSE06 each relaxed all the atoms, at a fixed lattice. The learned potential PET-MAD, which knows no charge, relaxed 10 starts of the bare defect and 40 with the passivant, and proposed their forms. Rough neutral single points, and then the relaxed states' orbitals, suggested which charges could be stable with the Fermi level between about -1.6 and 1.8 eV on HSE06's scale below. No charge past ±4 was tried, nor past ±2 in a cell that differs from the clean one only by an O atom or an added H. r²SCAN relaxed the likeliest forms, and any that were built by rule, with the charge +1, 0 or −1 when bare and 0 with the passivant. In each charge that the passivated one held, it also relaxed any new form among the lowest two that another learned potential found from those forms and 32 or more distortions. For the passivated defect that search had two rounds, whose starts and forms are counted together, repeats included. The second had more and other distortions, and handed up to twice as many forms to r²SCAN. HSE06 relaxed the lowest of them, and further starts. Each charge's lowest state was then solved again with a free spin and a search for lower electronic states. A charge counts only if it stays at the defect, and its periodic images are removed by this study's own solution of Komsa and Pasquarello's model for layered dielectrics. The single points are only of the charges that HSE06 holds. So small a cell can't show a shallow level. A layer's band edges are calculated apart, in the same functional on a k-mesh, and lined up by the potential at its inner atoms. They are the bulk material's, and lack a thin layer's confinement, though a monolayer's are those of the lone sheet. A crystal's have r²SCAN's shift from spin–orbit coupling, which nothing else has, and a glass's lie in the tails of its bands. No energy has vibrations or temperature.", "known_errors": "Against 10 measured activation energies of H₂'s reaction with dangling bonds and of the H's loss, with zero-point terms, HSE06 was 0.35 eV off on average (16% of their size). That missed our marks, but beat predicting no change between like cases. The others' mean misses were: HISS 0.36 eV (17%), r²SCAN 0.39 eV (18%). At the Si and Ge of a channel, its barriers counted from H₂ in the gas were on average 0.33 eV too low (21%), and its energies to free an H atom 0.48 eV too high (18%). Some of the measured barriers count from H₂ dissolved in the oxide, which could move that first error by 0.1 eV (6%) either way. Those are all in Si, SiGe, SiC or SiO₂, and no other material's, passivant's or step's energy was checked. r²SCAN's anharmonic X–H stretches were on average 2.6% from 12 measured ones, some of them on free surfaces. That failed our check, as it did no better between like cases than predicting no change. Against 10 measured levels of dangling bonds at Si and SiC under SiO₂, HSE06 was 0.58 eV off on average (28% of the gap). That failed our check, as it did no better between like cases than predicting no change. On Si its +1/0 levels were on average 0.31 eV too low (28%), and its 0/−1 levels 0.13 eV too high (12%). On SiC those of a C adatom over a second-layer C, which may not be the measured centre, were 2.01 eV too high (62%). Against 46 measured levels of main-group defects in bulk crystals, placed in the middle of such stacks' channels, HSE06 gave a value for 43, and was 0.13 eV off on average (7% of the gap). That missed our marks, but beat predicting no change between like cases. Against 24 measured levels of transition metals placed likewise, HSE06 was 0.18 eV off on average (13% of the gap). That passed our check. Against 9 measured levels in insulators, which are less surely assigned, HSE06 gave a value for 7, and was 0.54 eV off on average (8% of the insulator's calculated gap), mostly too low. That missed our marks, but beat predicting no change between like cases. Against 36 measured valence offsets at insulators, HSE06 was 0.73 eV off on average (36% of their size), mostly too low. That missed our marks, but beat predicting no change between like cases. HSE06's isotropic hyperfine couplings were a median of 22% from 9 measured ones. That missed our marks, but beat predicting no change between like cases. This stack's HSE06 barrier for holes from Ge into amorphous GeO₂, as a mean over its interfaces, is 0.71 eV (18%) under the median of 3 laboratories' measurements, which span 0.9 eV. A 4×4 k-mesh moved r²SCAN's formation energies of seven defects by up to 0.03 eV (about 1%) in a stack on Si that is 12 Å wide, and a Si vacancy's by 0.18 eV (about 5%) in one of 11 Å. The search for forms had one round unless the method says two, and it can miss a lower one, above all in a glass. After one round, a harder search put some charge over 0.1 eV lower in r²SCAN in 18 of 70 random defects, by 0.55 eV on average (19% of those formation energies) and up to 1.3. After two, a third round did so in 8 of 50 others, by 0.47 eV on average (23% of those formation energies) and up to 1.0. A state with fewer than two unpaired electrons had our DFT code's light search for lower electronic states, and its standard one lowered none of 180 such states. In 139 defects, VASP's r²SCAN levels on the same structures differed by 0.02 eV on average (0.8% of the first layer's HSE06 gap). In 73 cases drawn at random, a wider search from another seed found a passivated form over 0.1 eV lower in r²SCAN for 21, by up to 3.44 eV (74% of its binding energy). In 69 cases, VASP's r²SCAN binding energy on the same structures differed by 0.03 eV on average (0.5%).", "notes": ["The stack was built round an H atom at this site, so a larger passivant may have less room than one that was there as the insulator grew.", "In each charge the search preferred forms in which the passivant stays as a cap on that atom. One with other bonds can be lower.", "The lone interstitial: In HSE06's charge +1 it brings the new bonds Ge51–F193 and Ge60–F193. In HSE06's charge −1 it makes no bond.", "Bare: At a level outside the gap of Ge, one of the two charges would in time give its carrier to those bands. It stays at the defect here, since this thin cell's gap is wider or its own atoms hold it.", "With the passivant: No other charge was run, as no form had an orbital at the defect that could take one in that range. This cell can't show a shallow level.", "With the passivant: The defect may have further levels in its own layer's wider gap, since a charge whose orbital lies in the bands of Ge can't be kept on it here."], "conventions": "Edges, levels and orbitals count from each functional's own valence edge of Ge, where that layer comes nearest to the bare defect, though a lone interstitial inside that layer counts from the edge at its own place. A built-in field makes that edge vary with depth, which moves any energy that changes the charge. A binding energy is what it takes to remove the passivant, and a reaction energy is negative where passivation gives energy off. An energy at an edge or at mid-gap has the Fermi level there in Ge, and each defect in its lowest held charge. Atoms keep their numbers in the clean stack, added ones follow those, and z runs across the layers. Each near atom is at its periodic image nearest the defect, so a bond may cross the cell's edge. An IAO charge is an atom's charge in our DFT code's intrinsic atomic orbitals.", "band_edges_eV": {"HSE06": {"Ge": {"valence": 0.0, "conduction": 0.67}, "amorphous GeO₂": {"valence": -3.35, "conduction": 1.84}}, "HISS": {"Ge": {"valence": 0.0, "conduction": 0.93}, "amorphous GeO₂": {"valence": -3.86, "conduction": 2.42}}, "TASK": {"Ge": {"valence": 0.0, "conduction": 0.73}, "amorphous GeO₂": {"valence": -2.93, "conduction": 2.3}}, "r²SCAN": {"Ge": {"valence": 0.0, "conduction": 0.26}, "amorphous GeO₂": {"valence": -2.66, "conduction": 1.28}}, "G₀W₀ from HSE06, in the bulk crystal, on HSE06's scale, with no like correction to the defect's levels": {"known_error": "G₀W₀'s edges aren't shown to be better than the hybrids'.", "Ge": {"valence": -0.51, "conduction": 0.27}}}, "binding_energy_eV": {"against a free F atom": {"with both in charge 0": {"HSE06": 4.27, "HISS": 4.41, "r²SCAN": 4.42}, "at the valence edge": {"HSE06": 4.27, "HISS": 4.41, "r²SCAN": 4.25}, "at mid-gap": {"HSE06": 3.95, "HISS": 4.2, "r²SCAN": 4.12}, "at the conduction edge": {"HSE06": 3.62, "HISS": 3.74, "r²SCAN": 3.99}}, "against interstitial F, as found at one place 8.8 Å into the Ge": {"at the valence edge, where HSE06 gives that the charge +1": {"HSE06": 1.84, "r²SCAN": 1.55}, "at mid-gap, where HSE06 gives that the charge −1": {"HSE06": 1.41, "r²SCAN": 1.28}, "at the conduction edge, where HSE06 gives that the charge −1": {"HSE06": 0.74, "r²SCAN": 1.02}}}, "reaction_energy_at_mid-gap_eV": {"exchanging atoms with F₂ molecules": {"HSE06": -3.18, "HISS": -3.55, "r²SCAN": -3.27}, "from HF, giving off 1/2 H₂": {"HSE06": -0.27, "HISS": -0.51, "r²SCAN": -0.45}}, "effect on the gap of Ge": {"bare, it has a deep level in the gap; with the passivant, it is neutral across the gap": ["HSE06", "HISS"], "bare, it has the charge −1 across the gap, as a fixed charge or an ionised acceptor; with the passivant, it is neutral across the gap": ["r²SCAN"]}, "lowest_held_charges_as_the_Fermi_level_rises_through_that_gap": {"bare": {"HSE06": ["0", "−1"], "HISS": ["0", "−1"], "TASK": ["−1"], "r²SCAN": ["−1"]}, "passivated": {"HSE06": ["0"], "HISS": ["0"], "r²SCAN": ["0"]}}, "charge_transition_levels_eV": {"bare": {"+1/0": {"HSE06": -0.37, "HISS": -0.3, "TASK": -0.67, "r²SCAN": -0.53}, "0/−1": {"HSE06": 0.02, "HISS": 0.26, "TASK": -0.11, "r²SCAN": -0.16}}, "passivated": "No deep level was found."}, "agreement_of_the_functionals": {"spread_of_the_binding_energy_at_mid-gap": "0.25 eV, or 6% of HSE06's binding energy", "all_give_the_reaction_with_the_elements_one_sign": true, "all_give_one_effect_on_the_gap": false}, "bare_at_mid-gap_in_HSE06": [{"charge": "−1", "net_spin_moment_mu_B": 0, "atoms": [{"atom": "Ge5", "bonds_angstrom": {"Ge14": 2.546, "Ge6": 2.569, "Ge13": 2.638}, "bond_angles_degrees": [89.5, 94.0, 97.2], "iao_charge": -0.08, "iao_charge_in_the_clean_stack": 0.04}], "largest_move_of_a_host_atom_angstrom": {"within 5 Å": 0.51, "beyond": 0.07}, "localised_orbitals": [{"eV": -0.25, "spin": "both", "filling": 1.0, "share_on_the_near_atoms": 0.47, "largest_shares": {"Ge5": 0.23, "Ge14": 0.08, "Ge22": 0.06, "Ge13": 0.05}}], "included_correction_for_periodic_images_eV": 0.05}], "passivated_in_HSE06": [{"charge": "0", "net_spin_moment_mu_B": 0, "atoms": [{"atom": "F193", "bonds_angstrom": {"Ge5": 1.735}, "iao_charge": -0.5}, {"atom": "Ge5", "bonds_angstrom": {"F193": 1.735, "Ge14": 2.453, "Ge6": 2.504, "Ge13": 2.516}, "bond_angles_degrees": [98.4, 104.9, 111.4, 111.9, 114.7, 115.6], "iao_charge": 0.51, "iao_charge_in_the_clean_stack": 0.04}], "new_bonds_angstrom": {"Ge5–F193": 1.73}, "largest_move_of_a_host_atom_angstrom": {"within 5 Å": 0.22, "beyond": 0.12}, "included_correction_for_periodic_images_eV": 0.0, "near_atoms_angstrom": {"F193": [-0.47, -0.28, -0.67], "Ge5": [0.47, 0.28, 0.67], "Ge13": [-1.35, 1.43, 1.96], "Ge14": [1.52, -1.5, 2.0], "Ge6": [2.35, 1.84, 0.11], "O161": [1.03, -0.53, -2.87], "O169": [-3.15, -0.86, -1.14], "O164": [-1.62, 0.69, -3.01], "Ge89": [-3.05, 0.63, -2.06], "Ge4": [-0.15, 0.3, -3.83], "O174": [2.52, 2.66, -1.43], "O147": [-3.29, 1.98, -0.96], "O162": [2.66, -2.66, 1.23], "O177": [0.27, -3.19, -2.44], "Ge124": [1.59, -2.18, -2.99], "O101": [3.93, 1.1, 0.42], "O102": [2.33, 3.09, 1.37], "Ge23": [-0.32, -2.67, 3.15], "Ge22": [2.71, 0.08, 3.45]}}], "run_times": ["r²SCAN relaxation in our DFT code, 24 runs (191 to 193 atoms): 68 to 724 s each on 16 vCPUs (AMD EPYC, AMD EPYC 9755, Intel Xeon, Intel Xeon 6975P-C, Intel Xeon Platinum 8488C).", "search of the defect's forms with the learned potential PET-MAD, 5 runs (191 to 193 atoms): 119 to 296 s each on 16 vCPUs (AMD EPYC, Intel Xeon).", "r²SCAN single point with a search for lower states in our DFT code, 7 runs (191 to 193 atoms): 163 to 680 s each on 16 vCPUs (AMD EPYC, Intel Xeon).", "r²SCAN rough single points on the proposed forms in our DFT code, 7 runs (191 to 193 atoms): 69 to 245 s each on 16 vCPUs (AMD EPYC, Intel Xeon 6975P-C, Intel Xeon Platinum 8488C).", "HSE06 relaxation in our DFT code (192 atoms): 273 s on 32 vCPUs (AMD EPYC).", "HSE06 single point with a search for lower states in our DFT code, 4 runs (191 to 192 atoms): 41 to 49 s each on one H200.", "HSE06 relaxation in our DFT code, 3 runs (191 atoms): 20 to 31 s each on one H200.", "HISS single point with a search for lower states in our DFT code, 4 runs (191 to 192 atoms): 57 to 76 s each on one H200.", "TASK single point with a search for lower states in our DFT code, 4 runs (191 to 192 atoms): 150 to 362 s each on 16 vCPUs (AMD EPYC).", "r²SCAN relaxation in our DFT code, 2 runs (192 atoms): 14 to 15 s each on one H100.", "relaxations with a learned potential, and not DFT, 8 runs (192 to 193 atoms): 3 to 11 s each on one shared H100.", "r²SCAN single point with a search for lower states in our DFT code (192 atoms): 13 s on one H100.", "HSE06 relaxation in our DFT code, 4 runs (192 to 193 atoms): 16 to 32 s each on one H100.", "HSE06 single point with a search for lower states in our DFT code (192 atoms): 42 s on one H100.", "HISS single point with a search for lower states in our DFT code (192 atoms): 57 s on one H100.", "HSE06 single point with a search for lower states in our DFT code, 3 runs (193 atoms): 755 to 1,525 s each on 32 vCPUs (AMD EPYC, AMD EPYC 9755, Intel Xeon)."]}